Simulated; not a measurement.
{"formula": "NpCl6", "space_group": "R-3", "property": "Bader charges", "method": {"name": "r²SCAN+rVV10, with Bader's analysis of the density", "program": "our DFT code", "known_error": "In our tests on over 100 crystals, our DFT code's and VASP's mean charges of an element differed by 0.01 e in the median, and by about 0.3 e at most, in perchlorates, where our DFT code's match a calculation with all the electrons."}, "notes": ["A Bader charge is not an oxidation state: in a salt it's usually smaller, and in an alloy it also counts how the atoms share the space.", "Our own script averages the atoms' charges, and gives any maximum of the density on a bond between two like atoms of a non-metal or metalloid to those atoms.", "The values leave out spin–orbit coupling.", "The remaining notes are on the crystal's structure and ground state.", "A partly filled 5f shell has several states in r²SCAN, and a calculation can end in one that is up to 0.1 eV per atom above the lowest, with another gap and another ranking of the magnetic orders.", "The ground state's moments on neptunium are the spins alone, without the orbital moments that spin–orbit coupling brings. The real moments on neptunium, and their order, may be quite different, or they may vanish.", "r²SCAN puts the filled 5f levels of neptunium too high and the empty ones too low, so the real gap may be much wider than r²SCAN's, as it was by 1.5 to 2 eV in our tests of three dioxides.", "With spin–orbit coupling a gap in r²SCAN+rVV10 is usually too narrow, so it needn't be nearer the real one than the gap without.", "r²SCAN+rVV10 can choose the wrong magnetic order, or give one to a crystal that really has none."], "values": {"mean_charges_e": {"Np": 2.37, "Cl": -0.4}, "mean_basin_volumes_Å3": {"Np": 15.9, "Cl": 30.3}}, "structure": {"cell": {"a": 6.28, "c": 17.398}, "sites": [["Np", "3a", 0, 0, 0], ["Cl", "18f", 0.0184, 0.3476, 0.585]], "relaxed_in": "r²SCAN+rVV10", "starting_structure": "a calculated one, made by putting other elements into a structure from the Materials Project or the Crystallography Open Database and relaxing it with the learned potential PET-OMat"}, "ground_state": {"method": "r²SCAN+rVV10", "program": "our DFT code", "energy_above_hull_meV_per_atom": 0, "magnetic_order": "antiferromagnetic"}, "run_times": {"this_property": ["Our DFT code, r²SCAN+rVV10 single point with Bader charges (14 atoms, 108 k-points, spin-polarised): 34 s on 16 vCPUs (Intel Xeon)."]}}